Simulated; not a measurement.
{"formula": "Ta3S2", "space_group": "Aem2", "property": "plasma frequency and Fermi velocity", "method": {"name": "r²SCAN", "program": "The DFT code and BoltzTraP2 26.3.1", "known_error": "In our tests on 28 metals, its plasma frequencies missed the measured ones by 13% in the median and were mostly too high, most of all in the magnets Fe and FeSn, at 1.7 and 2.6 times the measured."}, "notes": ["BoltzTraP2 interpolated the bands from 1785 irreducible k-points. The sums over the Fermi surface are at 300 K, without spin–orbit coupling. The plasma frequency is Drude's, unscreened. All electrons are taken to have one mean free path λ, which isn't calculated. Correlations that make electrons heavier are left out."], "caution": "Some of these results are doubtful; see the notes after them.", "structure": {"cell": {"a": 7.498, "b": 17.325, "c": 5.645}, "sites": [["Ta", "4c", 0.0055, 0.25, 0], ["Ta", "4c", 0.3423, 0.25, 0.2668], ["Ta", "8d", 0.1045, 0.1082, 0.2519], ["Ta", "8d", 0.2802, 0.1669, 0.7446], ["S", "8d", 0.1717, 0.0412, 0.8774], ["S", "8d", 0.4154, 0.1172, 0.375]], "relaxed_in": "r²SCAN", "starting_structure": "a measured one from the Crystallography Open Database"}, "values": {"plasma_frequency_eV": 0.58, "rms_fermi_velocity_1e5_m_per_s": 1.82, "resistivity_times_mean_free_path_1e-16_ohm_m2": 292, "lowest_plasma_frequency_eV": 0.24, "highest_plasma_frequency_eV": 0.72, "resistivity_times_mean_free_path_along_best_axis_1e-16_ohm_m2": 203, "resistivity_times_mean_free_path_along_worst_axis_1e-16_ohm_m2": null}, "ground_state": {"method": "r²SCAN", "program": "dft", "energy_above_hull_meV_per_atom": 0, "magnetic_order": "none"}, "notes_on_the_results": {"notes": ["The plasma frequency is 0.72 eV along a, 0.66 along c and 0.24 along b, with a root mean square of 0.58.", "The resistivity times λ is 203 × 10⁻¹⁶ Ω m² along a, 219 along c and 1200 along b, with a harmonic mean of 292. A product of over 999 isn't given as a value, since it is only rough, and the k-mesh's noise can make it far too low.", "In this method it has few carriers, whose number rests on a slight overlap of the bands, so these figures are only rough.", "The remaining notes are on the crystal's structure and ground state.", "The ground state's bands, in r²SCAN, touch or overlap only slightly, and that functional can close a real gap."]}, "run_times": {"this_property": ["r²SCAN single point with band energies, 10 runs (20 atoms, 144 k-points): from 36 s (bands at 45 k-points) to 6.0 min (bands at 893 k-points) on 16 vCPUs, summing to 28 min.", "BoltzTraP2, band interpolation and Boltzmann transport, 5 runs (20 atoms, 6 bands): from 2 s (45 irreducible k-points) to 17 s (1,785 irreducible k-points) on 4 vCPUs (AMD EPYC), summing to 28 s.", "Together these used 7.6 vCPU-hours."]}}